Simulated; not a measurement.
{"formula": "Mn3B4", "space_group": "Immm", "property": "relaxed structure and ground state", "method": {"name": "rVV10", "program": "VASP 6.6.1", "in_general": "The crystal is relaxed with density functional theory in VASP, a plane-wave PAW code, using rVV10, a nonlocal van der Waals functional, with spin. DFT starts from a learned potential's guess (PET-MAD or PET-OMat) where that lies near the starting structure, and from the starting structure too where the guess goes far. A few collinear magnetic orders are tried wherever a moment survives, and the relaxation keeps the starting symmetry unless such an order lowers it. All this is at 0 K, for perfectly ordered crystals, without zero-point energy, spin–orbit coupling or a Hubbard U. VASP gives the energies, forces and stresses, and our own optimiser moves the atoms and the cell, with the stress corrected for the finite cutoff.", "caveats": ["This functional's exchange is a GGA's, which makes a magnetic insulator's gap far too narrow, or closes it. In our test rev-vdW-DF2 gave NiCl₂ 1.0 eV, where HSE06 gave 4.2."]}, "notes": ["This functional's exchange is a GGA's, which makes a magnetic insulator's gap far too narrow, or closes it. In our test rev-vdW-DF2 gave NiCl₂ 1.0 eV, where HSE06 gave 4.2."], "values": {"volume_Å3_per_atom": 7.99, "density_g_per_cm3": 6.18, "formation_energy_eV_per_atom": -0.36, "band_gap_eV": 0.0, "magnetic_order": "ferrimagnetic", "net_spin_moment_μB_per_formula_unit": 2.05, "largest_atomic_spin_moment_μB": 1.58}, "structure": {"cell": {"a": 2.956, "b": 2.99, "c": 12.661}, "sites": [["Mn", "2a", 0, 0, 0], ["Mn", "4j", 0.5, 0, 0.1851], ["B", "4i", 0, 0, 0.4328], ["B", "4j", 0.5, 0, 0.3565]], "relaxed_in": "rVV10", "starting_structure": "a measured one from the Crystallography Open Database", "before_relaxation": {"space_group": "Immm", "cell": {"a": 2.96, "b": 3.032, "c": 12.86}, "sites": [["Mn", "2a", 0, 0, 0], ["Mn", "4j", 0.5, 0, 0.186], ["B", "4i", 0, 0, 0.443], ["B", "4j", 0.5, 0, 0.371]]}}, "measured": ["Measured at an unlisted temperature: a = 2.960 Å, b = 3.032 Å and c = 12.860 Å (Acta Chemica Scandinavica, 1950; COD 1511484). The relaxed volume is 3.0% smaller. Only the cell is compared, since that entry's coordinates are uncertain."], "notes_on_the_results": {"notes": ["Relaxed Mn₃B₄: space group Immm, 7 atoms in the primitive cell, 7.99 Å³ per atom, 6.18 g/cm³", "Neighbours: Mn1 has 12 B (8 at 2.27 and 4 at 2.35 Å) and 8 Mn (4 at 2.77, 2 at 2.96 and 2 at 2.99 Å). Mn2 has 7 B (2 at 2.11 and 5 at 2.17 Å) and 10 Mn at 2.67 to 2.99 Å. B1 has 3 B (1 at 1.70 and 2 at 1.77 Å) and 6 Mn (2 at 2.11 and 4 at 2.27 Å). B2 has 2 B at 1.77 Å (114° apart) and 7 Mn (5 at 2.17 and 2 at 2.35 Å).", "DFT ends in this structure both from the starting structure and from a learned potential's guess.", "Formation energy: −0.360 eV per atom, from antiferromagnetic γ-Mn (space group I4/mmm, not its usual form) and α-rhombohedral B (space group R-3m).", "Magnetism: ferrimagnetic, with a net moment of 2.05 μB per formula unit (μ₀M = 0.426 T). Spins are parallel out to 2.67 Å, and opposed in all of the Mn1–Mn2 pairs at 2.77 Å and in none of the Mn1–Mn1 pairs at 2.96 Å. The moments within atomic spheres, whose radii are about 0.4 of each atom's shortest bond and so grow with it, are Mn1 −1.25, Mn2 1.58, B2 −0.03 μB.", "This is the lowest state found from 18 collinear starts. On the structure relaxed from parallel spins, rougher runs with fewer k-points give the states these energies in meV per Mn, by the share of pairs that are opposed: this order (none of Mn2–Mn2 at 2.65 Å and all of Mn1–Mn2 at 2.80 Å), −18.5; none of Mn2–Mn2 at 2.65 Å and half of Mn1–Mn2 at 2.80 Å, −7.8; parallel, 0; all of Mn2–Mn2 at 2.65 Å and all of Mn1–Mn2 at 2.80 Å, +58. With each relaxed and with the full k-points, this state lies 22 meV per Mn below parallel spins. The list leaves out further states, from +66 up.", "Band gap (rVV10): none, so it is a metal. The density of states at the Fermi level, averaged over about 0.1 eV, is 0.37 per eV per atom. Its spin polarisation is 12%, in favour of the minority spin."]}, "run_times": {"this_calculation": ["VASP, rVV10 single point, 27 runs: from 32 s (7 atoms, 72 k-points, spin-polarised, light settings) to 4.0 min (14 atoms, 240 k-points, spin-polarised, light settings) on 16 vCPUs, summing to 46 min.", "The learned potential PET-OMat, finite-difference Hessian to precondition DFT's relaxation, 9 runs: from 9 s to 12 s (both of those: 7 atoms) on 4 vCPUs (AMD EPYC), summing to 97 s.", "VASP, rVV10 relaxation, 9 runs: from 2.7 min (7 atoms, 384 k-points, 5 steps) to 10 min (14 atoms, 400 k-points, spin-polarised, 3 steps) on 16 vCPUs, summing to 52 min.", "VASP, rVV10 single point with band energies (7 atoms, 800 k-points, bands at 327 k-points, spin-polarised): 2.8 min on 16 vCPUs (Intel Xeon).", "Together these used 27 vCPU-hours."]}}